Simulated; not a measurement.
{"what": "The passage of one Al atom through monolayer h-BN with a four-atom hole (one N and its three neighbours) whose 6 rim atoms are replaced by O.", "series": ["Metals through monolayer h-BN with a four-atom hole (one N and its three neighbours) whose 6 rim atoms are replaced by O (the metal changes)", "Al through openings in monolayer h-BN (the opening changes)"], "method": "Plane-wave PAW DFT in our DFT code, with a smooth cutoff about 540 eV, Gaussian smearing of 0.01 eV, a dipole correction and a search for lower electronic states at each minimum and top. Structures, and every value that names no other method, are from r²SCAN+rVV10 on Γ alone, at its own lattice constant. The values of HSE06+rVV10, rev-vdW-DF2, RPBE are single points at those structures, and not their own minima or saddles. HSE06's rVV10 has our DFT code's own fitted damping. RPBE has no dispersion. The periodic cell is neutral, with one guest, and the sheet free-standing, with no substrate, metal film or field. Energies are static, with no zero-point or thermal terms, and with collinear spin and no spin–orbit coupling.", "search": "The learned potential PET-MAD-S 1.6 proposed the structures: it dropped the atom on up to ten spots of each face (or of one, where they're alike) and put it at 16 random places in the sheet, all within 3.1 Å of the defect's middle, and relaxed 4 ways through, of which 1 had its minima relaxed in DFT. The minima and tops given here were then relaxed in r²SCAN+rVV10, with every atom free and the cell fixed, the tops by a climbing elastic band. The atom was also dropped into the widest channel, and straight over the potential's best landing, in r²SCAN+rVV10 itself. The path is the lowest over all those hops, which may be joined through copies by symmetry. Hops that looked far lower than the highest weren't climbed. No path was tried on which the atom stays behind in place of one of the sheet's, so a lower route may exist.", "lab_check": "The barriers are unchecked, as we found no measured one for a metal's passage through a known opening. Against related measurements, mostly on supported sheets or bulk crystals, r²SCAN+rVV10 missed two of our marks. Taking a top under the free atom's energy plus 0.3 eV as passable, it gave 4 of 5 reported outcomes (3 of them inferred with DFT's help), but not the only one that was blocked, Au at bilayer silica. For K on graphene it gave a binding 46% (0.46 eV) stronger, and a height just over 7% lower, than those on graphite, against marks of 25% and 7%. It met our marks on 6 bond lengths in graphene's holes (1.2% off on average; 4 are EXAFS fits of N-doped carbon powders) and on adatoms' sites and magnetism (5 of 6 right, but not Co's site).", "known_errors": "The search can miss a lower path or minimum. A second one, with other random starts and twice the effort, moved 5 of 58 random cases' barriers by over 0.1 eV: one down by 0.4 eV (53%), and four up by 8 to 14%. Another learned potential led DFT to a barrier over 0.1 eV lower in 2 of 27 (by 4 to 5%), and to such a deeper minimum in 1 of 28 (by 7% of its binding). Cells about twice as large moved 10 barriers by 0.05 eV on average (1.5% of their mean, but 45% of the smallest), and their binding energies by up to 7%, though the cases that depend most on the k-mesh weren't among them. In 4 cases VASP, on the same structures, differed by up to 0.02 eV in the barrier (at most 8%) and up to 0.13 eV in the binding energy (29% of that one).", "definitions": "A minimum counts if the guest has pulled none of the sheet's atoms from its place and lies within 3.9 Å of the defect's axis, or else only where no other was found. A landing is the lowest such one that an atom dropped from that side relaxed into, which can lie within the sheet, or at which the proposed paths stopped at over 0.5 Å from the middle on that side, if the way from there has the same top. A barrier is the path's top over that landing, so it leaves out the energy to get away again afterwards. The binding energy is the free atom's and the empty sheet's, less that of the deepest minimum that counts, which needn't lie on the path. A height is over the sheet's middle plane, as that lies about the atom. The solid metal is fcc Al.", "empty_sheet": {"cell": "B33O6N29", "unstrained_lattice_constant_A": 2.499, "faces_are_alike": true, "widest_straight_channel_radius_to_the_nuclei_A": 2.56, "buckling_A": 0.01, "cell_moment_muB": {"r²SCAN+rVV10": 0.0, "HSE06+rVV10": 0.0, "rev-vdW-DF2": 0.0, "RPBE": 0.0}, "highest_filled_and_lowest_empty_level_from_the_upper_vacuum_eV": {"r²SCAN+rVV10": [-6.24, -0.85], "HSE06+rVV10": [-6.8, -1.04]}, "about": "This is the lowest form that was found from starts near the plain cut. One whose atoms have hopped to other sites could be lower.", "largest_move_as_the_opening_relaxed_A": 0.1}, "free_atom_moment_muB": {"r²SCAN+rVV10": 1.0, "HSE06+rVV10": 1.0, "rev-vdW-DF2": 1.0, "RPBE": 1.0}, "energies": {"barrier_from_above_eV": {"r²SCAN+rVV10": 0.58, "HSE06+rVV10": 0.45, "rev-vdW-DF2": 0.52, "RPBE": 0.84}, "binding_energy_eV": {"r²SCAN+rVV10": 0.43, "HSE06+rVV10": 0.43, "rev-vdW-DF2": 0.43, "RPBE": 0.01}, "top_over_the_free_atom_eV": {"r²SCAN+rVV10": 0.15, "HSE06+rVV10": 0.03, "rev-vdW-DF2": 0.09, "RPBE": 0.83}, "deepest_minimum_over_the_solid_metal_eV": {"r²SCAN+rVV10": 3.31}, "top_over_the_solid_metal_eV": {"r²SCAN+rVV10": 3.88}, "deepest_minimum_over_an_adatom_on_the_perfect_sheet_eV": {"r²SCAN+rVV10": -0.13, "HSE06+rVV10": -0.1, "rev-vdW-DF2": -0.11, "RPBE": -0.05}, "top_over_an_adatom_on_the_perfect_sheet_eV": {"r²SCAN+rVV10": 0.45, "HSE06+rVV10": 0.35, "rev-vdW-DF2": 0.41, "RPBE": 0.78}}, "agreement": {"barrier_from_above": "The 4 functionals span 0.39 eV (67% of r²SCAN+rVV10's value), and agree on the sign.", "binding_energy": "The 4 functionals span 0.42 eV (98% of r²SCAN+rVV10's value), and agree on the sign.", "top_over_the_free_atom": "The 4 functionals span 0.80 eV (533% of r²SCAN+rVV10's value), and agree on the sign."}, "rates": {"about": "log₁₀ of the passages a second of an atom at the upper landing, by Arrhenius's law with an assumed, and not calculated, attempt frequency of 10¹³ per second. It leaves out getting away on the far side, and the atom's leaving by easier ways.", "at_100_C": {"r²SCAN+rVV10": 5.2, "HSE06+rVV10": 6.9, "rev-vdW-DF2": 6.0, "RPBE": 1.7, "spread_in_decades": 5.3}, "at_400_C": {"r²SCAN+rVV10": 8.7, "HSE06+rVV10": 9.6, "rev-vdW-DF2": 9.1, "RPBE": 6.7, "spread_in_decades": 2.9}}, "landing_from_above": {"height_A": 1.98, "nearest_neighbours_A": {"O": [2.44, 2.44]}, "guest_hirshfeld_moment_muB": 0.7, "guest_bader_charge_e": 0.18, "largest_move_of_a_sheet_atom_A": 0.12, "cell_moment_muB": {"r²SCAN+rVV10": 1.0, "HSE06+rVV10": 1.0, "rev-vdW-DF2": 1.0, "RPBE": 1.0}, "highest_filled_and_lowest_empty_level_from_the_upper_vacuum_eV": {"r²SCAN+rVV10": [-2.52, -1.57], "HSE06+rVV10": [-2.68, -1.45]}}, "top_of_the_path": {"height_A": 0.0, "nearest_neighbours_A": {"O": [2.58, 2.58, 2.58, 2.58, 2.58, 2.58], "B": [2.96, 2.96, 2.96]}, "guest_hirshfeld_moment_muB": 0.73, "guest_bader_charge_e": 0.2, "largest_move_of_a_sheet_atom_A": 0.04, "cell_moment_muB": {"r²SCAN+rVV10": 1.0, "HSE06+rVV10": 1.0, "rev-vdW-DF2": 0.62, "RPBE": 1.0}, "highest_filled_and_lowest_empty_level_from_the_upper_vacuum_eV": {"r²SCAN+rVV10": [-1.56, -1.11], "HSE06+rVV10": [-1.72, -1.33]}, "energy_of_bending_the_sheet_alone_eV": 0.06}, "path": {"about": "From above to below, in r²SCAN+rVV10. Energies count from the landing from above, and the images' include the smearing's entropy.", "steps": [{"minimum_eV": 0.0, "height_A": 1.98, "nearest_neighbours_A": {"O": [2.44, 2.44]}}, {"hop": "climbed", "top_eV": 0.58, "images_height_A": [1.98, 2.27, 1.2, 0.0, -1.69, -2.25, -1.97], "images_eV": [0.0, 0.04, 0.41, 0.58, 0.13, 0.04, 0.0], "images_cell_moment_muB": [1.0, 1.0, 1.0, 1.0, 1.0, 1.0, 1.0]}, {"minimum_eV": 0.0, "height_A": -1.98, "nearest_neighbours_A": {"O": [2.44, 2.44]}}], "crosses_this_far_from_the_axis_A": 0.0}, "structures": {"about": "Cartesian positions in Å, from r²SCAN+rVV10, of the guest and of 24 of the sheet's atoms about its way.", "cell": [[14.996, 0.0, 0.0], [-7.498, 12.987, 0.0], [0.0, 0.0, 14.0]], "empty": ["B -2.44 2.88 0.00", "O -1.20 2.26 0.00", "N -2.49 4.33 0.00", "B 1.28 -3.55 0.00", "O 1.35 -2.17 0.00", "O 2.56 -0.09 0.00", "B 0.00 2.93 0.00", "O 1.20 2.26 0.00", "N 0.00 4.36 0.00", "B 2.53 -1.46 0.00", "N 3.78 -2.18 0.00", "B 3.71 0.67 0.00", "B 2.44 2.88 0.00", "N 3.68 2.13 0.00", "N -4.99 -0.01 0.00", "N -2.50 -4.32 0.00", "N -3.78 -2.18 0.00", "B -3.71 0.67 0.00", "O -2.56 -0.09 0.00", "N -3.68 2.13 0.00", "B -1.28 -3.55 0.00", "N 0.00 -4.25 0.00", "B -2.53 -1.46 0.00", "O -1.35 -2.17 0.00"], "landing_from_above": ["Al -1.28 0.74 2.04", "B -2.45 2.89 0.08", "O -1.20 2.25 0.12", "N -2.49 4.33 0.03", "B 1.28 -3.55 -0.04", "O 1.35 -2.17 -0.08", "O 2.56 -0.09 -0.08", "B 0.02 2.93 0.04", "O 1.20 2.26 0.01", "N 0.00 4.36 0.01", "B 2.53 -1.46 -0.05", "N 3.78 -2.18 0.00", "B 3.71 0.67 -0.04", "B 2.44 2.88 -0.01", "N 3.69 2.13 -0.03", "N -4.99 -0.01 0.03", "N -2.50 -4.32 -0.01", "N -3.78 -2.18 0.01", "B -3.73 0.68 0.07", "O -2.55 -0.09 0.12", "N -3.69 2.13 0.00", "B -1.27 -3.56 -0.01", "N 0.00 -4.26 -0.03", "B -2.53 -1.48 0.04", "O -1.35 -2.17 0.01"], "top_of_the_path": ["Al 0.00 0.00 0.00", "B -2.45 2.89 0.00", "O -1.20 2.29 0.01", "N -2.49 4.34 0.00", "B 1.28 -3.57 0.00", "O 1.38 -2.18 -0.01", "O 2.58 -0.10 0.00", "B 0.00 2.96 0.00", "O 1.20 2.29 0.01", "N 0.00 4.38 0.00", "B 2.57 -1.48 0.00", "N 3.79 -2.19 0.00", "B 3.73 0.67 0.00", "B 2.45 2.89 0.00", "N 3.69 2.13 0.00", "N -5.00 -0.01 0.00", "N -2.51 -4.33 0.00", "N -3.79 -2.19 0.00", "B -3.73 0.67 0.00", "O -2.58 -0.10 0.00", "N -3.69 2.13 0.00", "B -1.28 -3.57 0.00", "N 0.00 -4.26 0.00", "B -2.57 -1.48 0.00", "O -1.38 -2.18 -0.01"]}, "run_times": ["relaxation with r²SCAN+rVV10 in our DFT code (2 atoms): 4 s on 8 vCPUs (AMD EPYC).", "starting structures, relaxed by the learned potential PET-MAD-S 1.6 (68 atoms): 58 s on 4 vCPUs (AMD EPYC).", "r²SCAN+rVV10 relaxations in our DFT code, with searches for lower electronic states, 9 runs (68 to 69 atoms): 30 to 165 s each on 16 vCPUs (AMD EPYC, Intel Xeon).", "a search for resting places and paths, by the learned potential PET-MAD-S 1.6 (69 atoms): 110 s on 8 vCPUs (Intel Xeon).", "r²SCAN+rVV10 climbing elastic band in our DFT code, with a search for lower electronic states at its top, 2 runs (69 atoms): 1,210 to 2,505 s each on 16 vCPUs (AMD EPYC, Intel Xeon).", "single points in our DFT code, with searches for lower electronic states, by r²SCAN+rVV10, rev-vdW-DF2, RPBE, 4 runs (1 to 69 atoms): 61 to 426 s each on 16 vCPUs (AMD EPYC, Intel Xeon).", "HSE06+rVV10 single point in our DFT code, started from r²SCAN+rVV10's, with searches for lower electronic states, 2 runs (69 atoms): 449 to 485 s each on 16 vCPUs (Intel Xeon).", "single points in our DFT code, with searches for lower electronic states, by r²SCAN+rVV10 (68 atoms): 26 s on 16 vCPUs (AMD EPYC).", "HSE06+rVV10 single point in our DFT code, started from r²SCAN+rVV10's, with searches for lower electronic states (1 atoms): 39 s on one H200.", "HSE06+rVV10 single point in our DFT code, started from r²SCAN+rVV10's, with searches for lower electronic states (68 atoms): 20 s on one H100.", "r²SCAN+rVV10 relaxation of the solid metal in our DFT code (1 atoms): 16 s on 8 vCPUs (AMD EPYC)."]}